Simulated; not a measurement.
{"formula": "Nb2Ir2InSb", "space_group": "I-42d", "property": "surface energy and band edges", "of": {"face": "(0 0 1)", "terminations": ["2 Ir, with Nb2InSb at 1.55 Å beneath it as cut", "Nb2InSb, with 2 Ir at 1.55 Å beneath it as cut"]}, "method": {"name": "r²SCAN on a slab, with HSE06 for the band edges that are marked so", "program": "dft", "known_error": "In our tests on ten faces, ionisation energies were on average 0.4 eV off in HSE06 and 0.8 in r²SCAN, and up to 1.1 and 1.7 too low (MgO), and seven faces' affinities 0.3 and 0.4 eV off on average, and up to 0.9 and 1.2; the surface energy is untested."}, "notes": ["The band edges given are the crystal's own.", "The surface stress is rough: in our test on one face of a metal, it went from 0.8 to 1.9 N/m with the mesh and the thickness.", "The slab's two sides differ, so its energy and stress are their means, and any pair of numbers is in the order of the terminations.", "The slab is bare and stoichiometric. A learned potential (PET-OMat) chose its cut and starting positions, from which r²SCAN relaxed it, with its middle held. A reconstruction may have been missed.", "The values leave out spin–orbit coupling.", "The remaining notes are on the crystal's structure and ground state.", "In an intermetallic compound, boride, carbide or silicide of a transition metal, the gap in r²SCAN can be too wide as well as too narrow."], "caution": "Some of these results are doubtful; see the notes after them.", "values": {"mean_surface_energy_J_per_m2": 2.39, "ionisation_energy_eV": [4.69, 4.42], "electron_affinity_eV": [4.15, 3.87], "ionisation_energy_hse06_eV": [4.89, 4.58], "electron_affinity_hse06_eV": [3.92, 3.61], "work_function_eV": [4.34, 4.07], "mean_tensile_surface_stress_averaged_over_directions_N_per_m": 1.5, "outer_atoms_move_out_from_slab_middle_A": [{"Ir": -0.2}, {"Nb": -0.33, "In": 0.09, "Sb": 0.1}]}, "structure": {"cell": {"a": 6.198, "c": 12.418}, "sites": [["Nb", "8c", 0, 0, 0.2465], ["Ir", "8d", 0.2589, 0.25, 0.125], ["In", "4a", 0, 0, 0], ["Sb", "4b", 0, 0, 0.5]], "relaxed_in": "r²SCAN", "starting_structure": "a calculated one from the Open Quantum Materials Database", "slab": {"atoms": 36, "thickness_A": 18.6, "surface_cell": {"a": 6.2, "b": 6.2, "gamma": 90.0}}}, "ground_state": {"method": "r²SCAN", "program": "dft", "energy_above_hull_meV_per_atom": 0, "magnetic_order": "none"}, "notes_on_the_results": {"notes": ["Relaxing forms new Nb–Nb bonds of 2.81 Å.", "The slab has no gap, because its faces have states of their own or charge passes between them. Moments or a larger reconstruction could open a gap and lower the energy.", "The band edges in HSE06 rest on its gap for the crystal, of 0.97 eV. In our tests on eight semiconductors of Ru or Ir, HSE06's gaps were 0.3 eV wider than measured on average, and r²SCAN's were the nearer in six.", "HSE06 was run on a mesh that is coarse for a slab with no gap, so its band edges are less sure.", "The surface stress isn't converged with thickness: a thinner slab gives 1.7 N/m.", "The cut breaks 10.4 Nb–Ir (2.68 to 2.69 Å), 5.2 Ir–In (2.72 Å), 5.2 Ir–Sb (2.65 Å), 5.2 Nb–In (3.06 Å) and 5.2 Nb–Sb (3.15 Å) bonds per nm², for the two new faces together.", "Another cut of this face gives 2.36 J/m²."]}, "run_times": {"this_property": ["The learned potential PET-OMat, first guess at the structure, which DFT may not use (12 atoms): 10 s on 4 vCPUs (AMD EPYC).", "The learned potential PET-OMat, screening and relaxations of candidate slabs, 4 runs (at most 128 atoms): from 36 s (1 face) to 6.5 min (12 faces) on 16 vCPUs, summing to 8.9 min.", "r²SCAN single point, 25 runs: from 13 s (24 atoms, 12 k-points, cell with vacuum) to 3.4 min (60 atoms, 64 k-points, cell with vacuum) on 16 vCPUs (AMD EPYC), summing to 34 min.", "r²SCAN single point, 5 runs: from 27 s (12 atoms, 128 k-points) to 68 s (12 atoms, 160 k-points) on 4 vCPUs (AMD EPYC), summing to 3.7 min.", "r²SCAN relaxation in a fixed cell, 15 runs (cell with vacuum): from 29 s (24 atoms, 16 k-points, 5 steps) to 3.2 min (72 atoms, 18 k-points, 6 steps) on 16 vCPUs, summing to 20 min.", "HSE06 single point with band energies (12 atoms, 75 k-points, bands at 4 k-points): 1.8 min on 16 vCPUs (AMD EPYC).", "r²SCAN single point with band energies (12 atoms, 75 k-points, bands at 1 k-point): 15 s on 4 vCPUs (AMD EPYC).", "r²SCAN single point with band energies (72 atoms, 36 k-points, bands at 14 k-points, cell with vacuum): 4.8 min on 16 vCPUs (AMD EPYC).", "HSE06 single point, 5 runs (cell with vacuum): from 2.0 min (24 atoms, 16 k-points) to 8.5 min (48 atoms, 8 k-points) on 16 vCPUs (AMD EPYC), summing to 18 min.", "Together these used 24 vCPU-hours.", "These runs were for 6 cuts of its faces together."]}}